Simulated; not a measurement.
{"formula": "C9H10ClNO", "space_group": "P-1", "property": "orbital make-up of the electronic states", "method": {"name": "r²SCAN+rVV10, with Löwdin's projections of the states", "program": "our DFT code", "known_error": "In our tests on 61 crystals, our DFT code and VASP agreed within 0.05 eV on a centre and 1 point on a share nine times in ten, but another choice of orbitals often changes a share by 10 to 60% of itself, and typically moves a centre by 0.1 eV, or by 0.3 for an early metal's d and 0.7 for a metal's p."}, "notes": ["Our DFT code projects the states on free atoms' orbitals, made orthogonal by Löwdin's method, and our own script averages over energy, so counts and shares are approximate.", "A shell's centre is the mean energy of the middle 80% of its filled states, over all its element's atoms, and its marks are the means around their 10% and 90% points. Its count includes its share of the bonds, so a formally empty shell has one too.", "Energies are from the valence-band top, and states are counted down to −12 eV. A shell may have gaps between its marks, so its centre is a mean and needn't be a level. Weight in a distant band can pull a mark far out, and the centre too.", "The shares of the highest filled and the lowest empty state are means over any states that are degenerate with them. Those within 0.3 eV can differ, since a flatter band nearby can outweigh that state.", "The rest of the states lies in shells that aren't named, such as most elements' outer s, or in no orbital, as between the atoms.", "The remaining notes are on the crystal's structure and ground state.", "In a crystal of molecules, the gap in r²SCAN+rVV10 was typically 35 to 45% narrower than by G₀W₀ in our tests."], "caution": "Some of these results are doubtful; see the notes after them.", "structure": {"cell": {"a": 6.218, "b": 6.887, "c": 10.181, "alpha": 98.28, "beta": 95.95, "gamma": 104.86}, "sites": [["C", "2i", 0.0303, 0.2663, 0.1219], ["C", "2i", 0.0326, 0.758, 0.0206], ["C", "2i", 0.0808, 0.7767, 0.6611], ["C", "2i", 0.0927, 0.2823, 0.7609], ["C", "2i", 0.1426, 0.3095, 0.4011], ["C", "2i", 0.1369, 0.796, 0.7972], ["C", "2i", 0.2636, 0.3521, 0.1829], ["C", "2i", 0.2715, 0.8466, 0.0839], ["C", "2i", 0.3083, 0.3729, 0.3253], ["H", "2i", 0.009, 0.1256, 0.7121], ["H", "2i", -0.0063, 0.3815, 0.7288], ["H", "2i", 0.1825, 0.3228, 0.5087], ["H", "2i", 0.2594, 0.3301, 0.7325], ["H", "2i", 0.2848, 0.3634, 0.9611], ["H", "2i", 0.2934, 0.8505, 0.1916], ["H", "2i", 0.3111, 0.8588, 0.8419], ["H", "2i", 0.3314, 1.0026, 0.0653], ["H", "2i", 0.3757, 0.7573, 0.0385], ["H", "2i", 0.4817, 0.436, 0.3724], ["O", "2i", 0.4232, 0.4054, 0.1145], ["N", "2i", 0.1246, 0.2998, 0.9056], ["Cl", "2i", 0.2849, 0.8693, 0.5632]], "relaxed_in": "r²SCAN+rVV10", "starting_structure": "a measured one from the Crystallography Open Database"}, "values": {"filled_shells": {"C 2p": {"electrons_per_atom": 2.8, "centre_eV": -5.58, "lower_mark_eV": -9.4, "upper_mark_eV": -1.8}, "H 1s": {"electrons_per_atom": 0.6, "centre_eV": -6.19, "lower_mark_eV": -10.1, "upper_mark_eV": -3.9}, "O 2p": {"electrons_per_atom": 4.7, "centre_eV": -3.14, "lower_mark_eV": -6.8, "upper_mark_eV": -0.5}, "N 2p": {"electrons_per_atom": 3.4, "centre_eV": -6.22, "lower_mark_eV": -10.2, "upper_mark_eV": -1.7}, "Cl 3p": {"electrons_per_atom": 5.1, "centre_eV": -3.7, "lower_mark_eV": -7.0, "upper_mark_eV": -2.2}}, "shares_within_0.3_eV_of_the_valence_band_top_percent": {"C 2p": 57, "O 2p": 24, "Cl 3p": 10, "N 2p": 6, "H 1s": 1, "the rest": 2}, "shares_within_0.3_eV_of_the_conduction_band_bottom_percent": {"C 2p": 68, "N 2p": 16, "O 2p": 6, "H 1s": 6, "the rest": 3}, "shares_of_the_highest_filled_state_percent": {"C 2p": 56, "O 2p": 24, "Cl 3p": 13, "N 2p": 5, "the rest": 1}, "shares_of_the_lowest_empty_state_percent": {"C 2p": 69, "N 2p": 14, "O 2p": 7, "H 1s": 6, "the rest": 4}}, "ground_state": {"method": "r²SCAN+rVV10", "program": "our DFT code", "energy_above_hull_meV_per_atom": 232, "magnetic_order": "none"}, "notes_on_the_results": {"notes": ["What a shell has below the lowest energy that is counted, as in the 2s bands of N, O and F, is left out, so its count can be short. That limit may run through a band here, so the marks and centres of H 1s and N 2p may depend on it.", "The remaining notes are on the crystal's structure and ground state.", "Its volume ends 8% smaller than in the measured structure from which it began. The calculation leaves out thermal and zero-point expansion."]}, "run_times": {"this_property": ["Our DFT code, r²SCAN+rVV10 single point with density of states (44 atoms, 60 k-points, 540-point k-mesh for the density of states): 2.5 min on 16 vCPUs (Intel Xeon)."]}}